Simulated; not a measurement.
{"material": "amorphous SiO₂/largely crystalline HfO₂ with an oxide layer of 50% Al and 50% P", "family": "dipole layers between amorphous silica and largely crystalline hafnia", "design": {"dopant": "P", "codopant": "Al", "share": 50}, "added_cations_1e14_per_cm2": {"Al": 3.63, "P": 3.63}, "method": "Learned potentials made this structure. NEP89 quenched the two films, and PET-MAD relaxed them, and then, with every mass set to 25 u, melted the middle of the stack at 5000 K, held it at 3200 K for 4.5 ps, cooled it to 1400 K in 9 ps and then to 100 K, and relaxed it. r²SCAN at 500 eV (PAW, Γ point, dipole correction) then relaxed it for up to 12 steps, towards 0.12 eV/Å. Atoms tagged 0 stayed where the potentials put them, and those tagged 2 moved as one body. The undoped stacks' and crystalline oxides' values were calculated beforehand in the DFT code, with the same PAW files. A threshold shift is the vacuum step of a blank, which is the same stack with a layer of HfO₂, less this stack's. In trials with P alone, no chain of bonds joined the silica to the hafnia in 3 of 16 cells. The shift of such a cell is that of two separate faces with the oxide between them, and not of a bonded gate stack.", "check_against_measurements": "This method missed its check: for six elements, differences between mean shifts were 0.32 V off, where 0.25 was allowed and predicting no change gives 0.44. That supports a large change's direction, and not its size. The other quantities are unchecked. Measured with Al alone, in other stacks: +40 mV for each 10¹⁴/cm² (Suarez-Segovia et al., IEEE Electron Device Letters), and +0.12 V for 0.56 nm of its oxide (Zheng et al., IEEE Transactions on Electron Devices, 2022). No measured shift was compared for P.", "limits": "There is no silicon channel, gate metal or fixed charge, and the layer was put at the interface by hand. The potentials have no explicit long-range electrostatics. PET-MAD's energies favour large dipoles more than r²SCAN's do, so it probably exaggerates differences between layers. The slab's free faces can set its gap. The melt's height is fixed by an assumed volume for each oxide, which the added thickness mostly repeats.", "note": "This is one small glass. Its step scatters from glass to glass by 0.6 to 1.2 V, depending on the layer, so only the mean of many is a prediction. A state's shares are as the DFT code divides it among the atoms, and another division would give other shares.", "zero_of_the_shifts": "The blank only adds HfO₂ to HfO₂, which should shift nothing, yet its vacuum step lies 0.26 ± 0.05 V from that of the stack with no layer, for an unknown cause. So the zero of these shifts is unsure by about that much, and those from the blank were mostly more negative than the measured ones. This layer's mean shift is negative from the blank and positive from the stack with no layer, so the calculation doesn't show which way it moves a threshold.", "threshold_shift_of_all_cells_V": {"mean": -0.025, "standard_error": 0.11, "cells": 124, "mean_from_the_stack_with_no_layer": 0.246}, "r2SCAN": {"vacuum_step_hafnia_less_silica_eV": -2.484, "slab_gap_eV": 3.291, "highest_filled_state_shares": {"Si": 0.0, "O": 0.95, "Hf": 0.0, "P": 0.04, "Al": 0.0}, "lowest_empty_state_shares": {"Si": 0.0, "O": 0.45, "Hf": 0.55, "P": 0.0, "Al": 0.0}, "threshold_shift_V": 1.243, "largest_force_left_eV_per_angstrom": 0.096, "dopants": {"Al": {"effective_coordination_number": 3.88, "oxygen_bond_angstrom": 1.753, "share_of_its_oxygens_on_Si": 0.21, "share_of_its_oxygens_on_Hf": 0.43}, "P": {"effective_coordination_number": 3.9, "oxygen_bond_angstrom": 1.536, "share_of_its_oxygens_on_Si": 0.13, "share_of_its_oxygens_on_Hf": 0.33}}, "Si_O_Si_bridges": 45, "oxygens_on_one_Si": 6, "O_O_bonds": 0}, "structure_from_the_learned_potentials": {"cell_angstrom": [10.5, 10.5, 30.0], "elements": "Si Si O O O O Si Si O Si Si Si O O Si O O O O O Si Si Si O Si Si O O Si Si O Si O O O O O Si Si O O O O O O O O O O O Si O Si O O O Si O O O Si O O O O O O O O Si Si O O O O O Hf Hf Hf O O O Hf O O O O O Hf O Hf O Hf O O O O Hf O O Hf O Hf Hf Hf O O Hf Hf O Hf O O O O O Hf O O O O O Hf Hf Hf O Hf O Hf O O O O O O Hf O O O O O Hf O Hf P O O O O O O P Al O O P O O Al O O Al O O P O O Al", "tags": "111011101000100000101010100111110001000011100110010010100101111001100101112111111212122221212121122212221112112222121112212121122211112222221121111111111111111111111111", "positions_angstrom": [[1.597, 1.755, 11.427], [8.118, 1.029, 9.493], [1.883, 5.724, 9.84], [2.651, 1.291, 7.485], [8.296, 1.559, 12.873], [7.303, 9.624, 12.385], [3.862, 8.13, 12.441], [8.625, 1.405, 6.376], [7.431, 6.91, 12.701], [2.862, 2.906, 7.416], [1.826, 6.92, 8.769], [10.411, 3.842, 6.326], [3.074, 6.697, 12.415], [6.499, 3.457, 7.649], [7.624, 4.631, 7.693], [4.256, 3.054, 6.494], [7.015, 5.874, 6.87], [8.949, 10.359, 5.953], [5.296, 8.03, 11.677], [7.37, 8.236, 5.828], [8.605, 0.081, 12.271], [3.783, 0.12, 7.523], [2.608, 4.318, 10.175], [3.461, 9.398, 6.492], [6.886, 8.15, 11.846], [7.291, 8.768, 9.034], [8.755, 1.414, 8.019], [7.534, 4.799, 14.198], [9.506, 2.659, 12.702], [7.836, 3.92, 10.565], [9.187, 3.718, 11.485], [3.82, 5.281, 12.618], [2.096, 7.242, 5.623], [6.136, 8.044, 8.144], [7.091, 1.838, 5.89], [5.2, 10.304, 15.562], [9.135, 4.276, 7.239], [0.604, 6.722, 6.11], [6.324, 7.329, 6.68], [3.176, 3.6, 8.874], [2.574, 3.867, 17.821], [4.071, 8.544, 13.947], [7.468, 2.405, 10.058], [7.843, 4.937, 9.257], [9.776, 2.42, 5.744], [7.565, 7.982, 10.385], [1.629, 8.405, 9.467], [1.421, 3.504, 6.909], [3.222, 7.095, 7.946], [6.784, 4.541, 11.608], [3.409, 7.758, 6.467], [8.639, 8.682, 8.075], [6.794, 5.445, 12.963], [4.869, 7.239, 5.959], [1.748, 0.54, 10.36], [10.0, 7.893, 5.845], [8.78, 8.806, 6.426], [0.239, 1.708, 12.269], [7.026, 10.352, 9.282], [3.862, 4.583, 11.151], [3.047, 2.604, 13.865], [5.228, 5.588, 13.316], [3.101, 4.189, 13.564], [5.224, 0.85, 7.298], [3.758, 9.966, 8.984], [4.143, 1.688, 16.693], [3.048, 9.186, 11.53], [0.204, 5.249, 5.489], [0.657, 6.54, 7.727], [2.55, 9.634, 10.069], [5.748, 2.313, 6.777], [9.032, 0.346, 10.691], [6.467, 1.928, 15.762], [6.615, 2.569, 20.884], [7.903, 2.505, 24.505], [2.688, 8.851, 16.356], [3.922, 2.464, 18.493], [6.064, 4.315, 20.027], [9.082, 5.472, 17.794], [0.982, 2.623, 20.852], [8.212, 4.622, 19.496], [2.653, 6.01, 24.499], [7.986, 8.08, 20.435], [10.344, 2.508, 24.448], [5.317, 7.782, 16.653], [7.905, 6.004, 24.5], [2.646, 9.509, 24.503], [10.298, 7.761, 22.491], [9.049, 7.757, 24.078], [10.146, 5.108, 16.085], [6.462, 9.505, 22.978], [0.14, 10.338, 18.471], [9.05, 0.754, 24.08], [9.84, 3.317, 14.13], [7.575, 4.252, 22.688], [5.248, 6.163, 18.601], [8.829, 9.871, 20.337], [3.796, 0.756, 24.078], [5.048, 0.755, 22.493], [7.578, 0.753, 22.692], [0.677, 8.316, 19.034], [5.049, 7.754, 22.491], [3.796, 7.758, 24.075], [3.799, 4.257, 24.08], [7.402, 0.873, 19.958], [0.24, 4.598, 18.65], [8.824, 8.106, 14.927], [1.213, 6.01, 22.972], [2.341, 5.245, 19.54], [4.09, 3.873, 19.908], [6.463, 6.004, 22.977], [7.576, 7.756, 22.69], [5.048, 4.256, 22.495], [10.3, 0.756, 22.492], [0.878, 5.578, 20.853], [10.345, 6.009, 24.445], [1.095, 3.646, 16.437], [0.426, 8.015, 17.051], [3.702, 9.007, 20.02], [2.326, 7.761, 22.684], [2.328, 0.76, 22.686], [1.096, 9.499, 20.795], [6.462, 2.502, 22.978], [4.001, 0.267, 20.636], [1.21, 9.51, 22.973], [3.587, 6.129, 20.849], [4.811, 7.457, 20.379], [10.34, 9.51, 24.447], [1.213, 2.509, 22.975], [2.651, 2.509, 24.504], [5.959, 3.245, 18.285], [6.583, 6.278, 20.868], [9.117, 2.021, 20.222], [5.314, 0.926, 19.367], [5.087, 9.505, 24.445], [9.05, 4.254, 24.075], [5.093, 2.505, 24.452], [5.095, 6.009, 24.451], [7.898, 9.506, 24.511], [2.327, 4.258, 22.688], [8.199, 3.857, 16.758], [0.278, 0.779, 20.285], [10.299, 4.255, 22.49], [9.974, 3.984, 20.436], [9.758, 9.202, 14.675], [7.369, 6.429, 17.196], [0.802, 8.726, 14.723], [2.114, 7.028, 18.798], [9.638, 10.403, 15.664], [0.045, 2.219, 17.121], [4.511, 1.93, 14.278], [6.133, 7.115, 17.723], [8.841, 4.305, 15.128], [9.735, 9.82, 13.213], [2.67, 1.224, 19.564], [1.512, 7.919, 15.929], [6.602, 8.134, 18.842], [1.568, 3.238, 10.768], [9.717, 0.699, 17.204], [9.418, 7.272, 19.239], [6.403, 9.478, 20.91], [4.286, 8.8, 15.602], [2.023, 2.546, 15.093], [8.015, 1.117, 17.969], [5.094, 1.305, 15.56], [2.775, 1.726, 12.538], [1.952, 6.553, 15.584], [7.18, 2.549, 17.219]]}, "structure_after_r2SCAN": {"cell_angstrom": [10.5, 10.5, 30.0], "elements": "Si Si O O O O Si Si O Si Si Si O O Si O O O O O Si Si Si O Si Si O O Si Si O Si O O O O O Si Si O O O O O O O O O O O Si O Si O O O Si O O O Si O O O O O O O O Si Si O O O O O Hf Hf Hf O O O Hf O O O O O Hf O Hf O Hf O O O O Hf O O Hf O Hf Hf Hf O O Hf Hf O Hf O O O O O Hf O O O O O Hf Hf Hf O Hf O Hf O O O O O O Hf O O O O O Hf O Hf P O O O O O O P Al O O P O O Al O O Al O O P O O Al", "tags": "111011101000100000101010100111110001000011100110010010100101111001100101112111111212122221212121122212221112112222121112212121122211112222221121111111111111111111111111", "positions_angstrom": [[1.576, 1.782, 11.425], [8.1, 1.046, 9.486], [1.872, 5.726, 9.838], [2.651, 1.291, 7.485], [8.278, 1.598, 12.893], [7.272, 9.666, 12.364], [3.885, 8.185, 12.368], [8.625, 1.405, 6.376], [7.344, 6.972, 12.737], [2.862, 2.906, 7.416], [1.826, 6.92, 8.769], [10.411, 3.842, 6.326], [3.068, 6.774, 12.34], [6.499, 3.457, 7.649], [7.624, 4.631, 7.693], [4.256, 3.054, 6.494], [7.015, 5.874, 6.87], [8.949, 10.359, 5.953], [5.287, 8.065, 11.555], [7.37, 8.236, 5.828], [8.572, 0.127, 12.263], [3.783, 0.12, 7.523], [2.587, 4.318, 10.161], [3.461, 9.398, 6.492], [6.867, 8.191, 11.814], [7.291, 8.768, 9.034], [8.755, 1.414, 8.019], [7.51, 4.857, 14.169], [9.492, 2.694, 12.698], [7.812, 3.933, 10.559], [9.161, 3.736, 11.479], [3.757, 5.341, 12.581], [2.096, 7.242, 5.623], [6.136, 8.044, 8.144], [7.091, 1.838, 5.89], [5.15, 10.549, 15.323], [9.135, 4.276, 7.239], [0.604, 6.722, 6.11], [6.324, 7.329, 6.68], [3.176, 3.6, 8.874], [2.654, 4.126, 17.739], [4.171, 8.549, 13.874], [7.439, 2.418, 10.058], [7.843, 4.937, 9.257], [9.776, 2.42, 5.744], [7.602, 7.993, 10.388], [1.633, 8.409, 9.474], [1.421, 3.504, 6.909], [3.222, 7.095, 7.946], [6.762, 4.589, 11.588], [3.409, 7.758, 6.467], [8.639, 8.682, 8.075], [6.735, 5.483, 12.945], [4.869, 7.239, 5.959], [1.735, 0.569, 10.36], [10.0, 7.893, 5.845], [8.78, 8.806, 6.426], [0.22, 1.735, 12.275], [7.026, 10.352, 9.282], [3.831, 4.583, 11.152], [2.995, 2.751, 13.838], [5.165, 5.567, 13.309], [2.909, 4.336, 13.524], [5.224, 0.85, 7.298], [3.758, 9.966, 8.984], [4.237, 1.888, 16.646], [3.048, 9.268, 11.527], [0.204, 5.249, 5.489], [0.657, 6.54, 7.727], [2.536, 9.66, 10.054], [5.748, 2.313, 6.777], [9.019, 0.39, 10.696], [6.528, 2.1, 15.677], [6.707, 2.858, 20.806], [7.996, 2.797, 24.427], [2.719, 9.015, 16.216], [4.005, 2.75, 18.407], [6.175, 4.594, 19.923], [9.155, 5.738, 17.679], [1.082, 2.922, 20.768], [8.301, 4.895, 19.413], [2.746, 6.301, 24.421], [8.041, 8.359, 20.338], [10.438, 2.8, 24.37], [5.397, 8.088, 16.585], [7.998, 6.295, 24.422], [2.739, 9.8, 24.425], [10.391, 8.052, 22.414], [9.142, 8.049, 24.0], [10.169, 5.329, 15.957], [6.555, 9.796, 22.9], [0.246, 10.594, 18.396], [9.143, 1.046, 24.002], [9.843, 3.401, 14.102], [7.669, 4.543, 22.611], [5.31, 6.46, 18.523], [8.887, 10.156, 20.252], [3.89, 1.048, 24.0], [5.142, 1.047, 22.416], [7.671, 1.044, 22.614], [0.758, 8.574, 18.989], [5.142, 8.046, 22.413], [3.89, 8.049, 23.997], [3.892, 4.549, 24.002], [7.524, 1.171, 19.852], [0.327, 4.911, 18.566], [8.766, 8.379, 15.087], [1.306, 6.301, 22.894], [2.446, 5.526, 19.461], [4.195, 4.163, 19.814], [6.556, 6.295, 22.899], [7.67, 8.048, 22.612], [5.142, 4.547, 22.417], [10.393, 1.048, 22.414], [0.98, 5.871, 20.778], [10.438, 6.3, 24.367], [1.173, 3.916, 16.353], [0.491, 8.175, 17.029], [3.775, 9.292, 19.937], [2.42, 8.052, 22.606], [2.421, 1.051, 22.609], [1.168, 9.785, 20.732], [6.555, 2.794, 22.9], [4.174, 0.536, 20.535], [1.303, 9.801, 22.895], [3.681, 6.403, 20.794], [4.878, 7.743, 20.304], [10.434, 9.801, 24.37], [1.306, 2.8, 22.897], [2.744, 2.8, 24.426], [6.052, 3.502, 18.2], [6.678, 6.574, 20.784], [9.228, 2.31, 20.121], [5.456, 1.201, 19.26], [5.18, 9.796, 24.368], [9.143, 4.545, 23.998], [5.186, 2.796, 24.374], [5.188, 6.3, 24.373], [7.991, 9.797, 24.433], [2.42, 4.55, 22.611], [8.26, 4.09, 16.708], [0.392, 1.067, 20.191], [10.392, 4.546, 22.412], [10.074, 4.278, 20.344], [9.777, 9.364, 14.697], [7.423, 6.677, 17.132], [0.777, 8.745, 14.666], [2.23, 7.32, 18.759], [9.828, 10.628, 15.607], [0.131, 2.509, 17.104], [4.542, 2.278, 14.229], [6.204, 7.4, 17.644], [8.877, 4.456, 15.053], [9.708, 9.874, 13.207], [2.809, 1.502, 19.517], [1.554, 8.038, 15.886], [6.686, 8.425, 18.747], [1.532, 3.252, 10.747], [9.837, 0.969, 17.128], [9.487, 7.549, 19.207], [6.443, 9.755, 20.838], [4.33, 9.002, 15.482], [2.046, 2.65, 15.12], [8.123, 1.377, 17.87], [5.128, 1.546, 15.454], [2.746, 1.803, 12.558], [2.001, 6.651, 15.628], [7.236, 2.775, 17.115]]}, "run_times": ["melt and quench of 2 cells with the learned potential PET-MAD, 64 runs (168 atoms): 2,604 to 7,128 s each on 4 vCPUs (AMD EPYC, Intel Xeon).", "r²SCAN relaxation, 127 runs (168 atoms): 114 to 1,436 s each on 16 vCPUs (AMD EPYC, Intel Xeon).", "HSE06 single point, 4 runs (168 atoms): 409 to 771 s each on 16 vCPUs (AMD EPYC, Intel Xeon)."]}